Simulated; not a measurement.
{"formula": "Sc6Fe2Si", "space_group": "Immm", "property": "plasma frequency and Fermi velocity", "method": {"name": "r²SCAN", "program": "The DFT code and BoltzTraP2 26.3.1", "known_error": "In our tests on 28 metals, its plasma frequencies missed the measured ones by 13% in the median and were mostly too high, most of all in the magnets Fe and FeSn, at 1.7 and 2.6 times the measured."}, "notes": ["BoltzTraP2 interpolated the bands from 729 irreducible k-points. The sums over the Fermi surface are at 300 K, without spin–orbit coupling. The plasma frequency is Drude's, unscreened. All electrons are taken to have one mean free path λ, which isn't calculated. Correlations that make electrons heavier are left out.", "These are the figures of the magnetic order that is given, and can change much with that order.", "The remaining notes are on the crystal's structure and ground state.", "r²SCAN puts the magnetic metals Cr, Fe and Co too low in energy beside many of their compounds, so one that has been made can seem unstable, most of all where that element is among its competing phases.", "r²SCAN can give a metal moments that are too large, or that the real one lacks, and can choose the wrong order."], "caution": "The crystal's structure or ground state is in some doubt; see the notes after the results.", "values": {"plasma_frequency_eV": 1.52, "rms_fermi_velocity_1e5_m_per_s": 1.6, "resistivity_times_mean_free_path_1e-16_ohm_m2": 38.7, "lowest_plasma_frequency_eV": 1.15, "highest_plasma_frequency_eV": 1.75, "resistivity_times_mean_free_path_along_best_axis_1e-16_ohm_m2": 30.6, "resistivity_times_mean_free_path_along_worst_axis_1e-16_ohm_m2": 62.2, "spin_polarisation_of_current_percent": 28}, "structure": {"cell": {"a": 8.902, "b": 8.734, "c": 9.141}, "sites": [["Sc", "8l", 0, 0.2968, 0.242], ["Sc", "8m", 0.2058, 0, 0.1808], ["Sc", "8n", 0.2715, 0.3183, 0], ["Fe", "4g", 0, 0.1302, 0], ["Fe", "4i", 0, 0, 0.3829], ["Si", "2b", 0, 0.5, 0.5], ["Si", "2d", 0.5, 0, 0.5]], "relaxed_in": "r²SCAN", "starting_structure": "a calculated one from the Alexandria database"}, "ground_state": {"method": "r²SCAN", "program": "dft", "energy_above_hull_meV_per_atom": 98, "magnetic_order": "ferromagnetic", "kind_of_order_is_decided_in_this_method": false}, "notes_on_the_results": {"notes": ["The plasma frequency is 1.75 eV along c, 1.60 along a and 1.15 along b, with a root mean square of 1.52.", "The resistivity times λ is 30.6 × 10⁻¹⁶ Ω m² along c, 34.8 along a and 62.2 along b, with a harmonic mean of 38.7.", "The mean plasma frequency is 1.22 eV for the majority spin and 0.91 eV for the minority spin, which add in squares. In these sums the two spins have 0.29 and 0.39 states per eV and atom, with root-mean-square velocities of 1.96 and 1.27 × 10⁵ m/s. With one relaxation time, the current's spin polarisation is 28%, in favour of the majority spin.", "The remaining notes are on the crystal's structure and ground state.", "The magnetic order is undecided, since the lowest states are too close to rank with confidence."]}, "run_times": {"this_property": ["r²SCAN single point with band energies, 8 runs (18 atoms, 256 k-points, spin-polarised): from 35 s (bands at 46 k-points) to 2.1 min (bands at 320 k-points) on 16 vCPUs, summing to 11 min.", "BoltzTraP2, band interpolation and Boltzmann transport, 4 runs (18 atoms): from 8 s (18 bands, 46 irreducible k-points) to 13 s (20 bands, 729 irreducible k-points) on 4 vCPUs (AMD EPYC), summing to 38 s.", "Together these used 2.9 vCPU-hours."]}}